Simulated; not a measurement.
{"formula": "C6O3N6", "space_group": "P2_1", "property": "orbital make-up of the electronic states", "method": {"name": "r²SCAN+rVV10, with Löwdin's projections of the states", "program": "our DFT code", "known_error": "In our tests on 61 crystals, our DFT code and VASP agreed within 0.05 eV on a centre and 1 point on a share nine times in ten, but another choice of orbitals often changes a share by 10 to 60% of itself, and typically moves a centre by 0.1 eV, or by 0.3 for an early metal's d and 0.7 for a metal's p."}, "notes": ["Our DFT code projects the states on free atoms' orbitals, made orthogonal by Löwdin's method, and our own script averages over energy, so counts and shares are approximate.", "A shell's centre is the mean energy of the middle 80% of its filled states, over all its element's atoms, and its marks are the means around their 10% and 90% points. Its count includes its share of the bonds, so a formally empty shell has one too.", "What a shell has below the lowest energy that is counted, as in the 2s bands of N, O and F, is left out, so its count can be short.", "Energies are from the valence-band top, and states are counted down to −12 eV. A shell may have gaps between its marks, so its centre is a mean and needn't be a level. Weight in a distant band can pull a mark far out, and the centre too.", "The shares of the highest filled and the lowest empty state are means over any states that are degenerate with them. Those within 0.3 eV can differ, since a flatter band nearby can outweigh that state.", "The rest of the states lies in shells that aren't named, such as most elements' outer s, or in no orbital, as between the atoms.", "The remaining notes are on the crystal's structure and ground state.", "In a crystal of molecules, the gap in r²SCAN+rVV10 was typically 35 to 45% narrower than by G₀W₀ in our tests."], "values": {"filled_shells": {"C 2p": {"electrons_per_atom": 2.1, "centre_eV": -4.91, "lower_mark_eV": -9.4, "upper_mark_eV": -1.5}, "O 2p": {"electrons_per_atom": 3.9, "centre_eV": -4.72, "lower_mark_eV": -8.6, "upper_mark_eV": -0.9}, "N 2p": {"electrons_per_atom": 3.1, "centre_eV": -3.52, "lower_mark_eV": -8.0, "upper_mark_eV": -1.1}}, "shares_within_0.3_eV_of_the_valence_band_top_percent": {"O 2p": 39, "N 2p": 39, "C 2p": 21, "the rest": 1}, "shares_within_0.3_eV_of_the_conduction_band_bottom_percent": {"N 2p": 50, "C 2p": 24, "O 2p": 23, "the rest": 3}, "shares_of_the_highest_filled_state_percent": {"O 2p": 40, "N 2p": 38, "C 2p": 21, "the rest": 1}, "shares_of_the_lowest_empty_state_percent": {"N 2p": 50, "C 2p": 25, "O 2p": 22, "the rest": 3}}, "structure": {"cell": {"a": 5.829, "b": 7.483, "c": 9.028, "beta": 107.65}, "sites": [["C", "2a", 0.018, 0, 0.3911], ["C", "2a", 0.0826, 0.7105, 0.9309], ["C", "2a", 0.1374, 0.2011, 0.196], ["C", "2a", 0.1721, 0.109, 0.3382], ["C", "2a", 0.3387, 0.1188, 0.848], ["C", "2a", 0.4235, 0.6833, 0.0842], ["O", "2a", 0.0989, 0.8251, 0.0479], ["O", "2a", 0.5051, 0.2496, 0.3253], ["O", "2a", 0.4769, 0.5997, 0.4479], ["N", "2a", 0.108, 0.4068, 0.5672], ["N", "2a", 0.1474, 0.0608, 0.7983], ["N", "2a", 0.2771, 0.6187, 0.9463], ["N", "2a", 0.3343, 0.2819, 0.1915], ["N", "2a", 0.3284, 0.8072, 0.1503], ["N", "2a", 0.4001, 0.1382, 0.4247]], "relaxed_in": "r²SCAN+rVV10", "starting_structure": "a measured one from the Crystallography Open Database"}, "ground_state": {"method": "r²SCAN+rVV10", "program": "our DFT code", "energy_above_hull_meV_per_atom": 736, "magnetic_order": "none"}, "notes_on_the_results": {"notes": ["The remaining notes are on the crystal's structure and ground state.", "Its volume ends 7% smaller than in the measured structure from which it began. The calculation leaves out thermal and zero-point expansion."]}, "run_times": {"this_property": ["Our DFT code, r²SCAN+rVV10 single point with density of states (30 atoms, 60 k-points, 560-point k-mesh for the density of states): 2.5 min on 16 vCPUs (Intel Xeon)."]}}